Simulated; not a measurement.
{"formula": "Ba3Au4Ga4", "space_group": "Immm", "property": "relaxed structure and formation energy", "method": {"name": "r²SCAN", "program": "our DFT code", "known_error": "On alloys and other crystals with few anions or none in our tests, it missed measured formation enthalpies by 0.05 eV per atom and volumes by 1.5% on average. Its competing phases and elements may have used any of our builds. Put on one zero, their energies agreed within 0.13 meV per atom in nine of ten, but about one magnetic run in fifty ended in another state."}, "notes": ["A learned potential took the relaxation's first steps, and DFT finished it. No distortion of lower symmetry was looked for, except any that an order of spins or orbitals brings, so the crystal may be unstable against one.", "The values with spin–orbit coupling rest on a further run, with no atom moved. All the others leave it out. In our tests on six compounds, our DFT code and VASP differed by 0.01 eV per atom on average in the coupling's effect on the formation energy.", "The hull is built from a list of measured and predicted phases of these elements, in the same method. Most of those were relaxed by a learned potential and then loosely by DFT, which in a few left the potential's cell as it was.", "In our tests the cohesive energies of 22 transition metals missed by 0.4 eV per atom on average, and a compound carries its elements' errors in proportion.", "The states at the Fermi level are averaged over about 0.1 eV.", "A label such as Ba1 counts that element's sites, in the structure's order.", "The formation energy is relative to bcc Ba, fcc Au and α-Ga.", "Our list of phases has no other structure of this formula, so none was compared."], "structure": {"cell": {"a": 4.597, "b": 4.628, "c": 26.705}, "sites": [["Ba", "2a", 0, 0, 0], ["Ba", "4j", 0.5, 0, 0.3496], ["Au", "4i", 0, 0, 0.4455], ["Au", "4j", 0.5, 0, 0.1991], ["Ga", "4i", 0, 0, 0.2499], ["Ga", "4j", 0.5, 0, 0.1012]], "relaxed_in": "r²SCAN", "before_relaxation": {"source": "a calculated one from the Alexandria database", "space_group": "Immm", "cell": {"a": 4.614, "b": 4.682, "c": 27.161}, "sites": [["Ba", "2a", 0, 0, 0], ["Ba", "4j", 0.5, 0, 0.3495], ["Au", "4i", 0, 0, 0.4456], ["Au", "4j", 0.5, 0, 0.1982], ["Ga", "4i", 0, 0, 0.2494], ["Ga", "4j", 0.5, 0, 0.1006]]}}, "values": {"formation_energy_eV_per_atom": -0.655, "energy_above_hull_meV_per_atom": 39, "cohesive_energy_eV_per_atom": 3.49, "band_gap_eV": 0.0, "states_at_fermi_level_per_eV_per_atom": 0.62, "unenhanced_sommerfeld_coefficient_mJ_per_K2_per_mol_of_atoms": 1.47, "density_g_per_cm3": 8.64, "volume_Å3_per_atom": 25.82, "magnetic_order": "none", "formation_energy_with_spin_orbit_eV_per_atom": -0.669, "band_gap_with_spin_orbit_eV": 0.0, "states_at_fermi_level_with_spin_orbit_per_eV_per_atom": 0.62, "dimensions_of_bonding": 3, "is_polar": false, "nearest_neighbours_Å": {"Au–Ga": 2.61, "Ba–Au": 3.44, "Ba–Ga": 3.52}, "neighbours": {"Ba1": "4 Ga at 3.55 Å and 8 Au at 3.57 Å", "Ba2": "6 Au (2 at 3.44 and 4 at 3.51 Å) and 8 Ga at 3.52 Å", "Au1": "2 Ga at 2.63 Å (123° apart), 1 Au at 2.91 Å and 6 Ba (2 at 3.44 and 4 at 3.57 Å)", "Au2": "5 Ga (1 at 2.61, 2 at 2.67 and 2 at 2.68 Å) and 4 Ba at 3.51 Å", "Ga1": "4 Au (2 at 2.67 and 2 at 2.68 Å), 4 Ga at 3.26 Å and 4 Ba at 3.52 Å", "Ga2": "3 Au (1 at 2.61 and 2 at 2.63 Å) and 6 Ba (4 at 3.52 and 2 at 3.55 Å)"}, "lowest_mixture_of_other_formulas": [{"formula": "BaAuGa3", "space_group": "Cmcm", "share_of_atoms": 0.455, "formation_energy_eV_per_atom": -0.594, "structure_is_by_analogy": true}, {"formula": "BaAu2", "space_group": "P6/mmm", "share_of_atoms": 0.273, "formation_energy_eV_per_atom": -0.816, "structure_is_from": "the Materials Project"}, {"formula": "BaAuGa", "space_group": "P2_13", "share_of_atoms": 0.273, "formation_energy_eV_per_atom": -0.738, "structure_is_from": "OQMD"}], "energy_above_that_mixture_meV_per_atom": 39}, "notes_on_the_results": {"notes": ["The relaxed crystal is itself among the listed phases, one from Alexandria.", "No lower state came from starting with parallel spins. The first, coarse run had moments, which died in the relaxation."]}, "run_times": {"relaxation_and_ground_state": ["The learned potential PET-MAD, first guess at the structure, which DFT may not use (11 atoms): 15 s on 4 vCPUs (AMD EPYC).", "Our DFT code, r²SCAN single point, 5 runs (11 atoms): from 15 s (120 k-points, light settings) to 36 s (324 k-points) on 4 vCPUs (AMD EPYC), summing to 2.1 min.", "Our DFT code, r²SCAN relaxation (11 atoms, 128 k-points, spin-polarised, 5 steps): 24 s on 16 vCPUs (AMD EPYC).", "Our DFT code, r²SCAN single point with band energies (11 atoms, 144 k-points, bands at 142 k-points): 21 s on 16 vCPUs (AMD EPYC).", "Our DFT code, r²SCAN single point with density of states (11 atoms, 147 k-points, 1,176-point k-mesh for the density of states): 19 s on 16 vCPUs (AMD EPYC).", "Our DFT code, r²SCAN+SOC single point with density of states (11 atoms, 147 k-points, 1,176-point k-mesh for the density of states): 55 s on 16 vCPUs (AMD EPYC).", "Together these used 41 vCPU-minutes."]}}